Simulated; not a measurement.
{"formula": "Nb2B3", "space_group": "Cmcm", "property": "surface energy and work function", "of": {"face": "(0 1 0)", "termination": "Nb, with B at 0.73 Å beneath it as cut"}, "method": {"name": "r²SCAN on a slab", "program": "dft", "known_error": "In our r²SCAN tests, work functions were 0.2 eV too low on average and up to 0.7 (37 faces of 16 crystals), and five elements' mean surface energies within 21% of measurement; compounds' are untested."}, "notes": ["The surface stress is rough: in our test on one face of a metal, it went from 0.8 to 1.9 N/m with the mesh and the thickness.", "The cut breaks 38.7 Nb–Nb (2.93 Å) and 19.3 Nb–B (2.58 Å) bonds per nm², for the two new faces together.", "The slab is bare and stoichiometric. A learned potential (PET-OMat) chose its cut and starting positions, from which r²SCAN relaxed it. A reconstruction may have been missed, and no other thickness was tried."], "values": {"surface_energy_J_per_m2": 3.08, "work_function_eV": 4.02, "tensile_surface_stress_averaged_over_directions_N_per_m": 5.2, "outer_atoms_move_out_from_slab_middle_A": {"Nb": -0.05}}, "structure": {"cell": {"a": 3.308, "b": 19.487, "c": 3.128}, "sites": [["Nb", "4c", 0, 0.0689, 0.25], ["Nb", "4c", 0, 0.7975, 0.25], ["B", "4c", 0, 0.3844, 0.25], ["B", "4c", 0, 0.477, 0.25], ["B", "4c", 0, 0.6652, 0.25]], "relaxed_in": "r²SCAN", "starting_structure": "a calculated one from the Materials Project", "slab": {"atoms": 20, "thickness_A": 19.5, "surface_cell": {"a": 3.13, "b": 3.31, "gamma": 90.0}}}, "ground_state": {"method": "r²SCAN", "program": "dft", "energy_above_hull_meV_per_atom": 0, "magnetic_order": "none"}, "run_times": {"this_property": ["The learned potential PET-OMat, first guess at the structure, which DFT may not use (10 atoms): 8 s on 4 vCPUs (AMD EPYC).", "The learned potential PET-OMat, screening and relaxations of candidate slabs, 3 runs (at most 112 atoms): from 29 s (1 face) to 3.8 min (14 faces) on 16 vCPUs, summing to 5.6 min.", "r²SCAN relaxation in a fixed cell, 3 runs (cell with vacuum): from 35 s (20 atoms, 132 k-points, 4 steps) to 3.8 min (50 atoms, 32 k-points, 7 steps) on 16 vCPUs (AMD EPYC), summing to 6.0 min.", "r²SCAN single point, 6 runs: from 8 s (10 atoms, 2,142 k-points) to 54 s (40 atoms, 108 k-points, cell with vacuum) on 16 vCPUs, summing to 2.7 min.", "Together these used 3.8 vCPU-hours.", "These runs were for 3 cuts of its faces together."]}}